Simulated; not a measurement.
{"material": "amorphous Si₀.₈Nb₀.₂O₁.₈N₀.₂ on GaN", "family": "amorphous insulators on GaN and silicon carbide", "design": {"channel": "GaN", "host": "Si", "guest": "Nb", "share": 0.2, "nitrogen": 0.1}, "what": "one periodic stack of amorphous Si₀.₈Nb₀.₂O₁.₈N₀.₂ and GaN(0001), with two interfaces", "formula": "Ga120Nb8H18N130O78Si32", "method": "Quenched from the melt with the learned potential PET-MAD, and partly relaxed in r²SCAN with the channel's inner planes held. The barriers use this stack's line-up, HSE06 edges for the channel, and dielectric-dependent PBE0 edges for the vibrating glass. The channel is two mirrored halves, whose backs are capped with hydrogen and face each other across a gap.", "check_against_measurements": {"summary": "Barriers for holes were compared with 18 photoemission values from three groups, mostly of simple oxides on GaN. A change of insulator within one group's values was 0.63 eV off, against 1.03 eV for predicting no change, but among the metal oxides alone it was hardly better than predicting no change. Barriers for electrons failed the same check (1.6 eV off, no better than no change), and oxynitrides, the interface's own dipole and the other properties are unchecked.", "properties": {"barrier for holes": {"bar": "missed, with an error in a change of 0.63 eV, where 0.5 was allowed and predicting no change gives 1.03", "least_change_taken_as_resolved": "0.65 eV"}}, "failed": {"barrier for electrons": "an error in a change of 1.63 eV, against a bar of 0.50 and 1.60 for predicting no change"}}, "known_limit": "Against 12 measured cases on GaN and SiC, ten of this method's conduction edges were within about 0.8 eV, as often high as low. MgO's was about 3 eV too low, and that of an oxide of Al and Ti 1.5 eV too high. So a change in the barrier for electrons between insulators was no better than predicting none.", "caveats": ["By our own rule, a cell is partly crystallised if its cations' strongest Bragg peak is over half a perfect crystal's. Glassy ones have 0.15 to 0.4 of it, and some lie between.", "The hybrid's gaps of these glasses can miss those of real films by about 2 eV either way. Silica's is 9.9 eV against a measured 8.9 (Afanas'ev and Stesmans, 2000), and MgO's barriers on GaN are 2.3 eV for holes and 0.1 for electrons, against a measured 1.2 and 2.8 (Supardan and colleagues, 2019)."], "against_photoemission": "This very pair wasn't compared. In the check's SiO₂ on GaN, the barrier for holes is within 0.1 eV of the median of 2 series of measurements (whose values span 1.2 eV). Nitrogen moves the valence edge, and this design may miss by another amount.", "quench_ps": 13.8, "partly_crystallised": false, "strongest_bragg_peak_of_the_cations": 0.264, "barriers_ev": {"electrons": 2.21, "holes": 1.02}, "r2scan_gap_at_one_k_point_ev": 0.715, "largest_force_left_ev_angstrom": 0.052, "structure_from_learned_potential": {"lattice_angstrom": [[9.567, 5.524, 0.0], [-9.567, 5.524, 0.0], [0.0, 0.0, 47.471]], "sites_fractional": [["Ga", 0.0146, 0.5072, 0.5873], ["Ga", 0.1708, 0.831, 0.5942], ["Ga", 0.0043, 0.0003, 0.5898], ["Ga", 0.173, 0.3364, 0.5905], ["Ga", 0.3451, 0.6829, 0.5933], ["Ga", 0.3461, 0.1708, 0.5898], ["Ga", 0.504, 0.5038, 0.5889], ["Ga", 0.6709, 0.8299, 0.5887], ["Ga", 0.4919, 0.9718, 0.5969], ["Ga", 0.6684, 0.3299, 0.5876], ["Ga", 0.8394, 0.6671, 0.5881], ["Ga", 0.8196, 0.1563, 0.594], ["N", 0.1777, 0.6744, 0.576], ["N", 0.3397, 0.9997, 0.5802], ["N", 0.176, 0.1682, 0.5776], ["N", 0.339, 0.5095, 0.579], ["N", 0.5117, 0.8345, 0.5752], ["N", 0.5051, 0.3386, 0.5765], ["N", 0.6708, 0.6622, 0.5754], ["N", 0.8373, 0.0019, 0.5781], ["N", 0.6574, 0.1575, 0.5784], ["N", 0.8382, 0.4971, 0.5768], ["N", 0.0049, 0.8345, 0.5773], ["N", 0.9978, 0.327, 0.5799], ["Ga", 0.1695, 0.6694, 0.5358], ["Ga", 0.335, 0.9988, 0.5378], ["Ga", 0.1681, 0.1666, 0.5362], ["Ga", 0.3343, 0.5031, 0.5367], ["Ga", 0.5008, 0.8342, 0.5357], ["Ga", 0.5003, 0.3339, 0.5353], ["Ga", 0.667, 0.6665, 0.5351], ["Ga", 0.8335, 0.0005, 0.5366], ["Ga", 0.6645, 0.1629, 0.5371], ["Ga", 0.8338, 0.4998, 0.5355], ["Ga", 0.0019, 0.834, 0.5363], ["Ga", 0.9986, 0.3309, 0.537], ["N", 0.0, 0.5, 0.5229], ["N", 0.1667, 0.8333, 0.5229], ["N", 0.0, 0.0, 0.5229], ["N", 0.1667, 0.3333, 0.5229], ["N", 0.3333, 0.6667, 0.5229], ["N", 0.3333, 0.1667, 0.5229], ["N", 0.5, 0.5, 0.5229], ["N", 0.6667, 0.8333, 0.5229], ["N", 0.5, 0.0, 0.5229], ["N", 0.6667, 0.3333, 0.5229], ["N", 0.8333, 0.6667, 0.5229], ["N", 0.8333, 0.1667, 0.5229], ["Ga", 0.0, 0.5, 0.4816], ["Ga", 0.1667, 0.8333, 0.4816], ["Ga", 0.0, 0.0, 0.4816], ["Ga", 0.1667, 0.3333, 0.4816], ["Ga", 0.3333, 0.6667, 0.4816], ["Ga", 0.3333, 0.1667, 0.4816], ["Ga", 0.5, 0.5, 0.4816], ["Ga", 0.6667, 0.8333, 0.4816], ["Ga", 0.5, 0.0, 0.4816], ["Ga", 0.6667, 0.3333, 0.4816], ["Ga", 0.8333, 0.6667, 0.4816], ["Ga", 0.8333, 0.1667, 0.4816], ["N", 0.1667, 0.6667, 0.4681], ["N", 0.3333, 1.0, 0.4681], ["N", 0.1667, 0.1667, 0.4681], ["N", 0.3333, 0.5, 0.4681], ["N", 0.5, 0.8333, 0.4681], ["N", 0.5, 0.3333, 0.4681], ["N", 0.6667, 0.6667, 0.4681], ["N", 0.8333, 1.0, 0.4681], ["N", 0.6667, 0.1667, 0.4681], ["N", 0.8333, 0.5, 0.4681], ["N", 0.0, 0.8333, 0.4681], ["N", 1.0, 0.3333, 0.4681], ["Ga", 0.1667, 0.6667, 0.4269], ["Ga", 0.3333, 1.0, 0.4269], ["Ga", 0.1667, 0.1667, 0.4269], ["Ga", 0.3333, 0.5, 0.4269], ["Ga", 0.5, 0.8333, 0.4269], ["Ga", 0.5, 0.3333, 0.4269], ["Ga", 0.6667, 0.6667, 0.4269], ["Ga", 0.8333, 1.0, 0.4269], ["Ga", 0.6667, 0.1667, 0.4269], ["Ga", 0.8333, 0.5, 0.4269], ["Ga", 0.0, 0.8333, 0.4269], ["Ga", 1.0, 0.3333, 0.4269], ["N", 0.0, 0.5, 0.4134], ["N", 0.1667, 0.8333, 0.4134], ["N", 0.0, 0.0, 0.4134], ["N", 0.1667, 0.3333, 0.4134], ["N", 0.3333, 0.6667, 0.4134], ["N", 0.3333, 0.1667, 0.4134], ["N", 0.5, 0.5, 0.4134], ["N", 0.6667, 0.8333, 0.4134], ["N", 0.5, 0.0, 0.4134], ["N", 0.6667, 0.3333, 0.4134], ["N", 0.8333, 0.6667, 0.4134], ["N", 0.8333, 0.1667, 0.4134], ["Ga", 0.0, 0.5, 0.3722], ["Ga", 0.1667, 0.8333, 0.3722], ["Ga", 0.0, 0.0, 0.3722], ["Ga", 0.1667, 0.3333, 0.3722], ["Ga", 0.3333, 0.6667, 0.3722], ["Ga", 0.3333, 0.1667, 0.3722], ["Ga", 0.5, 0.5, 0.3722], ["Ga", 0.6667, 0.8333, 0.3722], ["Ga", 0.5, 0.0, 0.3722], ["Ga", 0.6667, 0.3333, 0.3722], ["Ga", 0.8333, 0.6667, 0.3722], ["Ga", 0.8333, 0.1667, 0.3722], ["N", 0.1667, 0.6667, 0.3587], ["N", 0.3333, 1.0, 0.3587], ["N", 0.1667, 0.1667, 0.3587], ["N", 0.3333, 0.5, 0.3587], ["N", 0.5, 0.8333, 0.3587], ["N", 0.5, 0.3333, 0.3587], ["N", 0.6667, 0.6667, 0.3587], ["N", 0.8333, 1.0, 0.3587], ["N", 0.6667, 0.1667, 0.3587], ["N", 0.8333, 0.5, 0.3587], ["N", 0.0, 0.8333, 0.3587], ["N", 1.0, 0.3333, 0.3587], ["H", 0.3333, 1.0, 0.3372], ["H", 0.1667, 0.1667, 0.3372], ["H", 0.3333, 0.5, 0.3372], ["H", 0.5, 0.8333, 0.3372], ["H", 0.6667, 0.6667, 0.3372], ["H", 0.6667, 0.1667, 0.3372], ["H", 0.8333, 0.5, 0.3372], ["H", 0.0, 0.8333, 0.3372], ["H", 1.0, 0.3333, 0.3372], ["Ga", 0.9974, 0.5041, 0.0037], ["Ga", 0.1581, 0.8282, 0.9993], ["Ga", 0.0032, 0.9947, 0.9966], ["Ga", 0.1591, 0.3318, 0.0024], ["Ga", 0.3236, 0.6582, 0.9994], ["Ga", 0.3324, 0.1697, 0.0], ["Ga", 0.4958, 0.4998, 0.0026], ["Ga", 0.6631, 0.8312, 0.9981], ["Ga", 0.4928, 0.9984, 0.0005], ["Ga", 0.6604, 0.3336, 0.0034], ["Ga", 0.8257, 0.6651, 0.9999], ["Ga", 0.8239, 0.169, 0.9982], ["N", 0.1654, 0.6682, 0.0146], ["N", 0.3249, 0.9978, 0.0131], ["N", 0.1626, 0.1668, 0.0122], ["N", 0.3251, 0.495, 0.0144], ["N", 0.4949, 0.8286, 0.011], ["N", 0.4955, 0.3343, 0.0154], ["N", 0.663, 0.6707, 0.0147], ["N", 0.8328, 0.0008, 0.0094], ["N", 0.6595, 0.1631, 0.0145], ["N", 0.8306, 0.5026, 0.0149], ["N", 0.993, 0.8295, 0.0137], ["N", 0.9942, 0.3321, 0.0139], ["Ga", 0.1673, 0.6679, 0.0552], ["Ga", 0.3318, 0.9994, 0.0544], ["Ga", 0.1661, 0.166, 0.0543], ["Ga", 0.3324, 0.4997, 0.0553], ["Ga", 0.4997, 0.8323, 0.0539], ["Ga", 0.4992, 0.3333, 0.0557], ["Ga", 0.6672, 0.668, 0.0551], ["Ga", 0.8338, 0.9999, 0.0531], ["Ga", 0.6662, 0.1659, 0.0551], ["Ga", 0.8331, 0.5014, 0.0556], ["Ga", 0.9991, 0.8328, 0.0543], ["Ga", 0.999, 0.3326, 0.0552], ["N", 0.0, 0.5, 0.0682], ["N", 0.1667, 0.8333, 0.0682], ["N", 0.0, 0.0, 0.0682], ["N", 0.1667, 0.3333, 0.0682], ["N", 0.3333, 0.6667, 0.0682], ["N", 0.3333, 0.1667, 0.0682], ["N", 0.5, 0.5, 0.0682], ["N", 0.6667, 0.8333, 0.0682], ["N", 0.5, 0.0, 0.0682], ["N", 0.6667, 0.3333, 0.0682], ["N", 0.8333, 0.6667, 0.0682], ["N", 0.8333, 0.1667, 0.0682], ["Ga", 0.0, 0.5, 0.1094], ["Ga", 0.1667, 0.8333, 0.1094], ["Ga", 0.0, 0.0, 0.1094], ["Ga", 0.1667, 0.3333, 0.1094], ["Ga", 0.3333, 0.6667, 0.1094], ["Ga", 0.3333, 0.1667, 0.1094], ["Ga", 0.5, 0.5, 0.1094], ["Ga", 0.6667, 0.8333, 0.1094], ["Ga", 0.5, 0.0, 0.1094], ["Ga", 0.6667, 0.3333, 0.1094], ["Ga", 0.8333, 0.6667, 0.1094], ["Ga", 0.8333, 0.1667, 0.1094], ["N", 0.1667, 0.6667, 0.1229], ["N", 0.3333, 1.0, 0.1229], ["N", 0.1667, 0.1667, 0.1229], ["N", 0.3333, 0.5, 0.1229], ["N", 0.5, 0.8333, 0.1229], ["N", 0.5, 0.3333, 0.1229], ["N", 0.6667, 0.6667, 0.1229], ["N", 0.8333, 1.0, 0.1229], ["N", 0.6667, 0.1667, 0.1229], ["N", 0.8333, 0.5, 0.1229], ["N", 0.0, 0.8333, 0.1229], ["N", 1.0, 0.3333, 0.1229], ["Ga", 0.1667, 0.6667, 0.1641], ["Ga", 0.3333, 1.0, 0.1641], ["Ga", 0.1667, 0.1667, 0.1641], ["Ga", 0.3333, 0.5, 0.1641], ["Ga", 0.5, 0.8333, 0.1641], ["Ga", 0.5, 0.3333, 0.1641], ["Ga", 0.6667, 0.6667, 0.1641], ["Ga", 0.8333, 1.0, 0.1641], ["Ga", 0.6667, 0.1667, 0.1641], ["Ga", 0.8333, 0.5, 0.1641], ["Ga", 0.0, 0.8333, 0.1641], ["Ga", 1.0, 0.3333, 0.1641], ["N", 0.0, 0.5, 0.1776], ["N", 0.1667, 0.8333, 0.1776], ["N", 0.0, 0.0, 0.1776], ["N", 0.1667, 0.3333, 0.1776], ["N", 0.3333, 0.6667, 0.1776], ["N", 0.3333, 0.1667, 0.1776], ["N", 0.5, 0.5, 0.1776], ["N", 0.6667, 0.8333, 0.1776], ["N", 0.5, 0.0, 0.1776], ["N", 0.6667, 0.3333, 0.1776], ["N", 0.8333, 0.6667, 0.1776], ["N", 0.8333, 0.1667, 0.1776], ["Ga", 0.0, 0.5, 0.2188], ["Ga", 0.1667, 0.8333, 0.2188], ["Ga", 0.0, 0.0, 0.2188], ["Ga", 0.1667, 0.3333, 0.2188], ["Ga", 0.3333, 0.6667, 0.2188], ["Ga", 0.3333, 0.1667, 0.2188], ["Ga", 0.5, 0.5, 0.2188], ["Ga", 0.6667, 0.8333, 0.2188], ["Ga", 0.5, 0.0, 0.2188], ["Ga", 0.6667, 0.3333, 0.2188], ["Ga", 0.8333, 0.6667, 0.2188], ["Ga", 0.8333, 0.1667, 0.2188], ["N", 0.1667, 0.6667, 0.2323], ["N", 0.3333, 1.0, 0.2323], ["N", 0.1667, 0.1667, 0.2323], ["N", 0.3333, 0.5, 0.2323], ["N", 0.5, 0.8333, 0.2323], ["N", 0.5, 0.3333, 0.2323], ["N", 0.6667, 0.6667, 0.2323], ["N", 0.8333, 1.0, 0.2323], ["N", 0.6667, 0.1667, 0.2323], ["N", 0.8333, 0.5, 0.2323], ["N", 0.0, 0.8333, 0.2323], ["N", 1.0, 0.3333, 0.2323], ["H", 0.3333, 1.0, 0.2538], ["H", 0.1667, 0.1667, 0.2538], ["H", 0.3333, 0.5, 0.2538], ["H", 0.5, 0.8333, 0.2538], ["H", 0.6667, 0.6667, 0.2538], ["H", 0.6667, 0.1667, 0.2538], ["H", 0.8333, 0.5, 0.2538], ["H", 0.0, 0.8333, 0.2538], ["H", 1.0, 0.3333, 0.2538], ["Si", 0.6919, 0.6732, 0.6407], ["O", 0.8344, 0.6616, 0.7211], ["Si", 0.997, 0.7778, 0.8819], ["O", 0.2347, 0.7597, 0.7764], ["O", 0.2464, 0.1577, 0.7195], ["O", 0.8983, 0.4437, 0.8174], ["O", 0.9823, 0.3461, 0.7563], ["O", 0.8774, 0.9706, 0.8346], ["O", 0.9288, 0.2335, 0.9068], ["O", 0.2926, 0.6394, 0.8753], ["O", 0.0004, 0.8242, 0.9146], ["O", 0.0172, 0.0459, 0.6282], ["Nb", 0.6533, 0.6475, 0.8804], ["O", 0.2631, 0.5977, 0.9635], ["O", 0.6487, 0.1713, 0.6814], ["Si", 0.9404, 0.1978, 0.939], ["Si", 0.7806, 0.4197, 0.7941], ["Nb", 0.742, 0.2121, 0.8989], ["O", 0.5323, 0.8224, 0.6735], ["Si", 0.9966, 0.9272, 0.8293], ["N", 0.3819, 0.8036, 0.6247], ["O", 0.0455, 0.4518, 0.861], ["O", 0.7868, 0.6634, 0.9622], ["O", 0.035, 0.8262, 0.7643], ["O", 0.7671, 0.1264, 0.7328], ["Nb", 0.4329, 0.1071, 0.9388], ["O", 0.496, 0.1891, 0.7248], ["Si", 0.4118, 0.7299, 0.8526], ["O", 0.1698, 0.345, 0.7242], ["O", 0.386, 0.2083, 0.9628], ["O", 0.1202, 0.2228, 0.6786], ["N", 0.7835, 0.38, 0.7234], ["Si", 0.1296, 0.194, 0.7116], ["Si", 0.8233, 0.0507, 0.7113], ["O", 0.686, 0.3598, 0.9656], ["O", 0.8331, 0.6769, 0.8727], ["Si", 0.3363, 0.1083, 0.7383], ["N", 0.7526, 0.7525, 0.7733], ["O", 0.6572, 0.8045, 0.9524], ["O", 0.2528, 0.5385, 0.756], ["Si", 0.3784, 0.7963, 0.7931], ["O", 0.8214, 0.0785, 0.6786], ["O", 0.7186, 0.0927, 0.6289], ["O", 0.0365, 0.5766, 0.6239], ["Si", 0.1412, 0.3745, 0.7571], ["O", 0.0562, 0.9078, 0.8594], ["N", 0.769, 0.2697, 0.863], ["Si", 0.1534, 0.7934, 0.7521], ["O", 0.9299, 0.7745, 0.8141], ["O", 0.0791, 0.9954, 0.9621], ["O", 0.2931, 0.86, 0.6728], ["Si", 0.1269, 0.4933, 0.947], ["O", 0.0976, 0.3273, 0.9521], ["Nb", 0.6935, 0.8734, 0.7643], ["O", 0.4841, 0.0064, 0.9619], ["O", 0.4304, 0.9528, 0.806], ["Si", 0.5376, 0.3538, 0.6451], ["O", 0.1398, 0.869, 0.6296], ["Si", 0.9122, 0.3495, 0.8421], ["Si", 0.6251, 0.2755, 0.7026], ["Si", 0.8806, 0.5568, 0.7362], ["O", 0.0816, 0.6937, 0.8796], ["O", 0.0262, 0.8258, 0.6809], ["O", 0.9737, 0.0765, 0.7216], ["O", 0.2202, 0.3388, 0.6276], ["Si", 0.6138, 0.7625, 0.6925], ["O", 0.5393, 0.6979, 0.8581], ["Si", 0.1052, 0.8939, 0.9413], ["O", 0.5536, 0.1882, 0.909], ["O", 0.5588, 0.4593, 0.8652], ["O", 0.669, 0.3546, 0.6282], ["O", 0.5006, 0.5372, 0.9658], ["Si", 0.8191, 0.279, 0.7474], ["O", 0.1667, 0.2742, 0.7781], ["Si", 0.1303, 0.5782, 0.8825], ["O", 0.1256, 0.7878, 0.9617], ["Si", 0.1745, 0.8962, 0.6626], ["O", 0.3394, 0.2825, 0.8185], ["O", 0.8179, 0.3914, 0.9186], ["O", 0.3921, 0.2347, 0.6305], ["O", 0.4983, 0.6293, 0.7106], ["O", 0.3712, 0.7846, 0.7245], ["O", 0.6754, 0.0404, 0.8298], ["Nb", 0.1759, 0.1723, 0.6462], ["O", 0.3246, 0.1558, 0.7703], ["Nb", 0.5082, 0.3168, 0.8372], ["O", 0.817, 0.6537, 0.6274], ["O", 0.5679, 0.3508, 0.6788], ["Nb", 0.8745, 0.4777, 0.6438], ["N", 0.8919, 0.3304, 0.6538], ["O", 0.7101, 0.8832, 0.7173], ["O", 0.9391, 0.2323, 0.8269], ["Si", 0.8192, 0.3643, 0.9516], ["O", 0.5498, 0.5067, 0.6354], ["N", 0.6358, 0.3946, 0.8107], ["Si", 0.8685, 0.7049, 0.6883], ["O", 0.6545, 0.7771, 0.6255], ["O", 0.6662, 0.0109, 0.9127], ["Nb", 0.3198, 0.6158, 0.7174], ["Si", 0.7356, 0.9243, 0.925], ["O", 0.8624, 0.5626, 0.6767], ["O", 0.0575, 0.6464, 0.7328], ["Si", 0.827, 0.0709, 0.8195], ["Si", 0.5189, 0.0134, 0.8348], ["O", 0.1153, 0.0472, 0.8089], ["O", 0.2556, 0.9873, 0.9243], ["N", 0.7289, 0.7218, 0.6754], ["N", 0.8232, 0.215, 0.9597], ["O", 0.6079, 0.5777, 0.9174], ["Si", 0.8874, 0.7287, 0.7813], ["O", 0.2625, 0.9401, 0.7363], ["O", 0.8163, 0.0404, 0.786], ["O", 0.3493, 0.6939, 0.8206], ["O", 0.7399, 0.2757, 0.7762], ["O", 0.9843, 0.4891, 0.9628], ["Si", 0.2348, 0.1882, 0.7937], ["Si", 0.6411, 0.6387, 0.9493], ["O", 0.8886, 0.0316, 0.9397], ["O", 0.2354, 0.0623, 0.6673], ["O", 0.1182, 0.5264, 0.9149], ["O", 0.2795, 0.6211, 0.6769], ["N", 0.5138, 0.8033, 0.775], ["Si", 0.3706, 0.7757, 0.6604], ["Si", 0.7648, 0.1651, 0.66], ["O", 0.4578, 0.8923, 0.8588], ["O", 0.7398, 0.8292, 0.8999], ["O", 0.4934, 0.1393, 0.8448], ["N", 0.8488, 0.5597, 0.7717]]}, "structure_after_r2scan": {"lattice_angstrom": [[9.567, 5.524, 0.0], [-9.567, 5.524, 0.0], [0.0, 0.0, 47.471]], "sites_fractional": [["Ga", 0.0132, 0.5041, 0.5875], ["Ga", 0.1705, 0.8294, 0.5947], ["Ga", 0.0036, 0.9994, 0.5895], ["Ga", 0.1714, 0.3344, 0.5909], ["Ga", 0.3431, 0.6812, 0.5935], ["Ga", 0.345, 0.1702, 0.5902], ["Ga", 0.5033, 0.5028, 0.5895], ["Ga", 0.6705, 0.8282, 0.589], ["Ga", 0.4945, 0.9697, 0.5993], ["Ga", 0.6673, 0.3298, 0.5876], ["Ga", 0.8396, 0.6663, 0.5887], ["Ga", 0.8156, 0.154, 0.5938], ["N", 0.1758, 0.6724, 0.5762], ["N", 0.3404, 0.9988, 0.5811], ["N", 0.1754, 0.1677, 0.5774], ["N", 0.3377, 0.5073, 0.5791], ["N", 0.5113, 0.834, 0.5758], ["N", 0.5041, 0.3379, 0.5765], ["N", 0.6705, 0.6609, 0.5757], ["N", 0.8361, 0.0011, 0.5781], ["N", 0.6579, 0.1592, 0.578], ["N", 0.838, 0.4971, 0.5769], ["N", 0.0046, 0.8335, 0.5773], ["N", 0.9963, 0.3244, 0.5797], ["Ga", 0.1692, 0.6693, 0.5361], ["Ga", 0.3354, 0.9986, 0.5384], ["Ga", 0.1682, 0.1668, 0.5363], ["Ga", 0.3342, 0.5029, 0.537], ["Ga", 0.501, 0.8346, 0.5362], ["Ga", 0.5001, 0.334, 0.5354], ["Ga", 0.6669, 0.6663, 0.5353], ["Ga", 0.8333, 0.0007, 0.5367], ["Ga", 0.6644, 0.1633, 0.5371], ["Ga", 0.8338, 0.4998, 0.5357], ["Ga", 0.0017, 0.8337, 0.5365], ["Ga", 0.9983, 0.3305, 0.5371], ["N", 0.0, 0.5, 0.5229], ["N", 0.1667, 0.8333, 0.5229], ["N", 0.0, 0.0, 0.5229], ["N", 0.1667, 0.3333, 0.5229], ["N", 0.3333, 0.6667, 0.5229], ["N", 0.3333, 0.1667, 0.5229], ["N", 0.5, 0.5, 0.5229], ["N", 0.6667, 0.8333, 0.5229], ["N", 0.5, 0.0, 0.5229], ["N", 0.6667, 0.3333, 0.5229], ["N", 0.8333, 0.6667, 0.5229], ["N", 0.8333, 0.1667, 0.5229], ["Ga", 0.0, 0.5, 0.4816], ["Ga", 0.1667, 0.8333, 0.4816], ["Ga", 0.0, 0.0, 0.4816], ["Ga", 0.1667, 0.3333, 0.4816], ["Ga", 0.3333, 0.6667, 0.4816], ["Ga", 0.3333, 0.1667, 0.4816], ["Ga", 0.5, 0.5, 0.4816], ["Ga", 0.6667, 0.8333, 0.4816], ["Ga", 0.5, 0.0, 0.4816], ["Ga", 0.6667, 0.3333, 0.4816], ["Ga", 0.8333, 0.6667, 0.4816], ["Ga", 0.8333, 0.1667, 0.4816], ["N", 0.1667, 0.6667, 0.4681], ["N", 0.3333, 1.0, 0.4681], ["N", 0.1667, 0.1667, 0.4681], ["N", 0.3333, 0.5, 0.4681], ["N", 0.5, 0.8333, 0.4681], ["N", 0.5, 0.3333, 0.4681], ["N", 0.6667, 0.6667, 0.4681], ["N", 0.8333, 1.0, 0.4681], ["N", 0.6667, 0.1667, 0.4681], ["N", 0.8333, 0.5, 0.4681], ["N", 0.0, 0.8333, 0.4681], ["N", 1.0, 0.3333, 0.4681], ["Ga", 0.1667, 0.6667, 0.4269], ["Ga", 0.3333, 1.0, 0.4269], ["Ga", 0.1667, 0.1667, 0.4269], ["Ga", 0.3333, 0.5, 0.4269], ["Ga", 0.5, 0.8333, 0.4269], ["Ga", 0.5, 0.3333, 0.4269], ["Ga", 0.6667, 0.6667, 0.4269], ["Ga", 0.8333, 1.0, 0.4269], ["Ga", 0.6667, 0.1667, 0.4269], ["Ga", 0.8333, 0.5, 0.4269], ["Ga", 0.0, 0.8333, 0.4269], ["Ga", 1.0, 0.3333, 0.4269], ["N", 0.0, 0.5, 0.4134], ["N", 0.1667, 0.8333, 0.4134], ["N", 0.0, 0.0, 0.4134], ["N", 0.1667, 0.3333, 0.4134], ["N", 0.3333, 0.6667, 0.4134], ["N", 0.3333, 0.1667, 0.4134], ["N", 0.5, 0.5, 0.4134], ["N", 0.6667, 0.8333, 0.4134], ["N", 0.5, 0.0, 0.4134], ["N", 0.6667, 0.3333, 0.4134], ["N", 0.8333, 0.6667, 0.4134], ["N", 0.8333, 0.1667, 0.4134], ["Ga", 0.0, 0.5, 0.3722], ["Ga", 0.1667, 0.8333, 0.3722], ["Ga", 0.0, 0.0, 0.3722], ["Ga", 0.1667, 0.3333, 0.3722], ["Ga", 0.3333, 0.6667, 0.3722], ["Ga", 0.3333, 0.1667, 0.3722], ["Ga", 0.5, 0.5, 0.3722], ["Ga", 0.6667, 0.8333, 0.3722], ["Ga", 0.5, 0.0, 0.3722], ["Ga", 0.6667, 0.3333, 0.3722], ["Ga", 0.8333, 0.6667, 0.3722], ["Ga", 0.8333, 0.1667, 0.3722], ["N", 0.1667, 0.6667, 0.3587], ["N", 0.3333, 1.0, 0.3587], ["N", 0.1667, 0.1667, 0.3587], ["N", 0.3333, 0.5, 0.3587], ["N", 0.5, 0.8333, 0.3587], ["N", 0.5, 0.3333, 0.3587], ["N", 0.6667, 0.6667, 0.3587], ["N", 0.8333, 1.0, 0.3587], ["N", 0.6667, 0.1667, 0.3587], ["N", 0.8333, 0.5, 0.3587], ["N", 0.0, 0.8333, 0.3587], ["N", 1.0, 0.3333, 0.3587], ["H", 0.3333, 1.0, 0.3372], ["H", 0.1667, 0.1667, 0.3372], ["H", 0.3333, 0.5, 0.3372], ["H", 0.5, 0.8333, 0.3372], ["H", 0.6667, 0.6667, 0.3372], ["H", 0.6667, 0.1667, 0.3372], ["H", 0.8333, 0.5, 0.3372], ["H", 0.0, 0.8333, 0.3372], ["H", 1.0, 0.3333, 0.3372], ["Ga", 0.9984, 0.5042, 0.0036], ["Ga", 0.1589, 0.8284, 0.9991], ["Ga", 0.0052, 0.995, 0.9962], ["Ga", 0.1593, 0.3326, 0.0007], ["Ga", 0.3252, 0.6593, 0.9995], ["Ga", 0.333, 0.1697, 0.9996], ["Ga", 0.4962, 0.5002, 0.0027], ["Ga", 0.6645, 0.8316, 0.9976], ["Ga", 0.4936, 0.9986, 0.0004], ["Ga", 0.6614, 0.3344, 0.003], ["Ga", 0.8262, 0.6653, 0.9998], ["Ga", 0.8248, 0.1701, 0.9982], ["N", 0.1661, 0.6683, 0.0146], ["N", 0.3258, 0.9982, 0.0131], ["N", 0.1635, 0.1679, 0.0119], ["N", 0.3252, 0.495, 0.0143], ["N", 0.4963, 0.8292, 0.0112], ["N", 0.4965, 0.3346, 0.0152], ["N", 0.664, 0.6713, 0.0147], ["N", 0.8344, 0.0017, 0.0093], ["N", 0.6601, 0.1639, 0.0144], ["N", 0.8318, 0.5033, 0.0148], ["N", 0.9938, 0.8297, 0.0136], ["N", 0.9955, 0.333, 0.014], ["Ga", 0.1673, 0.668, 0.0551], ["Ga", 0.3319, 0.9996, 0.0542], ["Ga", 0.1661, 0.1665, 0.0539], ["Ga", 0.3319, 0.4992, 0.055], ["Ga", 0.5, 0.8324, 0.0537], ["Ga", 0.4993, 0.3333, 0.0555], ["Ga", 0.6673, 0.6682, 0.055], ["Ga", 0.834, 0.9999, 0.0528], ["Ga", 0.6662, 0.1661, 0.055], ["Ga", 0.8332, 0.5015, 0.0554], ["Ga", 0.9991, 0.8328, 0.0541], ["Ga", 0.9995, 0.3328, 0.055], ["N", 0.0, 0.5, 0.0682], ["N", 0.1667, 0.8333, 0.0682], ["N", 0.0, 0.0, 0.0682], ["N", 0.1667, 0.3333, 0.0682], ["N", 0.3333, 0.6667, 0.0682], ["N", 0.3333, 0.1667, 0.0682], ["N", 0.5, 0.5, 0.0682], ["N", 0.6667, 0.8333, 0.0682], ["N", 0.5, 0.0, 0.0682], ["N", 0.6667, 0.3333, 0.0682], ["N", 0.8333, 0.6667, 0.0682], ["N", 0.8333, 0.1667, 0.0682], ["Ga", 0.0, 0.5, 0.1094], ["Ga", 0.1667, 0.8333, 0.1094], ["Ga", 0.0, 0.0, 0.1094], ["Ga", 0.1667, 0.3333, 0.1094], ["Ga", 0.3333, 0.6667, 0.1094], ["Ga", 0.3333, 0.1667, 0.1094], ["Ga", 0.5, 0.5, 0.1094], ["Ga", 0.6667, 0.8333, 0.1094], ["Ga", 0.5, 0.0, 0.1094], ["Ga", 0.6667, 0.3333, 0.1094], ["Ga", 0.8333, 0.6667, 0.1094], ["Ga", 0.8333, 0.1667, 0.1094], ["N", 0.1667, 0.6667, 0.1229], ["N", 0.3333, 1.0, 0.1229], ["N", 0.1667, 0.1667, 0.1229], ["N", 0.3333, 0.5, 0.1229], ["N", 0.5, 0.8333, 0.1229], ["N", 0.5, 0.3333, 0.1229], ["N", 0.6667, 0.6667, 0.1229], ["N", 0.8333, 1.0, 0.1229], ["N", 0.6667, 0.1667, 0.1229], ["N", 0.8333, 0.5, 0.1229], ["N", 0.0, 0.8333, 0.1229], ["N", 1.0, 0.3333, 0.1229], ["Ga", 0.1667, 0.6667, 0.1641], ["Ga", 0.3333, 1.0, 0.1641], ["Ga", 0.1667, 0.1667, 0.1641], ["Ga", 0.3333, 0.5, 0.1641], ["Ga", 0.5, 0.8333, 0.1641], ["Ga", 0.5, 0.3333, 0.1641], ["Ga", 0.6667, 0.6667, 0.1641], ["Ga", 0.8333, 1.0, 0.1641], ["Ga", 0.6667, 0.1667, 0.1641], ["Ga", 0.8333, 0.5, 0.1641], ["Ga", 0.0, 0.8333, 0.1641], ["Ga", 1.0, 0.3333, 0.1641], ["N", 0.0, 0.5, 0.1776], ["N", 0.1667, 0.8333, 0.1776], ["N", 0.0, 0.0, 0.1776], ["N", 0.1667, 0.3333, 0.1776], ["N", 0.3333, 0.6667, 0.1776], ["N", 0.3333, 0.1667, 0.1776], ["N", 0.5, 0.5, 0.1776], ["N", 0.6667, 0.8333, 0.1776], ["N", 0.5, 0.0, 0.1776], ["N", 0.6667, 0.3333, 0.1776], ["N", 0.8333, 0.6667, 0.1776], ["N", 0.8333, 0.1667, 0.1776], ["Ga", 0.0, 0.5, 0.2188], ["Ga", 0.1667, 0.8333, 0.2188], ["Ga", 0.0, 0.0, 0.2188], ["Ga", 0.1667, 0.3333, 0.2188], ["Ga", 0.3333, 0.6667, 0.2188], ["Ga", 0.3333, 0.1667, 0.2188], ["Ga", 0.5, 0.5, 0.2188], ["Ga", 0.6667, 0.8333, 0.2188], ["Ga", 0.5, 0.0, 0.2188], ["Ga", 0.6667, 0.3333, 0.2188], ["Ga", 0.8333, 0.6667, 0.2188], ["Ga", 0.8333, 0.1667, 0.2188], ["N", 0.1667, 0.6667, 0.2323], ["N", 0.3333, 1.0, 0.2323], ["N", 0.1667, 0.1667, 0.2323], ["N", 0.3333, 0.5, 0.2323], ["N", 0.5, 0.8333, 0.2323], ["N", 0.5, 0.3333, 0.2323], ["N", 0.6667, 0.6667, 0.2323], ["N", 0.8333, 1.0, 0.2323], ["N", 0.6667, 0.1667, 0.2323], ["N", 0.8333, 0.5, 0.2323], ["N", 0.0, 0.8333, 0.2323], ["N", 1.0, 0.3333, 0.2323], ["H", 0.3333, 1.0, 0.2538], ["H", 0.1667, 0.1667, 0.2538], ["H", 0.3333, 0.5, 0.2538], ["H", 0.5, 0.8333, 0.2538], ["H", 0.6667, 0.6667, 0.2538], ["H", 0.6667, 0.1667, 0.2538], ["H", 0.8333, 0.5, 0.2538], ["H", 0.0, 0.8333, 0.2538], ["H", 1.0, 0.3333, 0.2538], ["Si", 0.6934, 0.6728, 0.6411], ["O", 0.8302, 0.656, 0.7216], ["Si", 0.9978, 0.775, 0.882], ["O", 0.2308, 0.7498, 0.7776], ["O", 0.2191, 0.1227, 0.7186], ["O", 0.8988, 0.4372, 0.8174], ["O", 0.9709, 0.3314, 0.7543], ["O", 0.8743, 0.9656, 0.8351], ["O", 0.937, 0.2343, 0.9077], ["O", 0.2987, 0.6454, 0.8767], ["O", 0.004, 0.8226, 0.9147], ["O", 0.0183, 0.0357, 0.6279], ["Nb", 0.655, 0.6477, 0.8806], ["O", 0.2669, 0.6011, 0.9635], ["O", 0.6287, 0.1616, 0.681], ["Si", 0.9441, 0.1988, 0.9399], ["Si", 0.7791, 0.4154, 0.7948], ["Nb", 0.7472, 0.2109, 0.8993], ["O", 0.5241, 0.8079, 0.6733], ["Si", 0.9933, 0.922, 0.8296], ["N", 0.3787, 0.7976, 0.6252], ["O", 0.0539, 0.4517, 0.8605], ["O", 0.7873, 0.6629, 0.9621], ["O", 0.0321, 0.8196, 0.765], ["O", 0.7467, 0.1143, 0.7328], ["Nb", 0.4371, 0.1067, 0.9386], ["O", 0.4814, 0.1844, 0.7241], ["Si", 0.4166, 0.7358, 0.8537], ["O", 0.1634, 0.3247, 0.7249], ["O", 0.39, 0.2079, 0.9627], ["O", 0.1004, 0.1998, 0.679], ["N", 0.7725, 0.3721, 0.7235], ["Si", 0.1107, 0.172, 0.712], ["Si", 0.8024, 0.0386, 0.7113], ["O", 0.6898, 0.3629, 0.9654], ["O", 0.8337, 0.6731, 0.8731], ["Si", 0.3234, 0.0951, 0.7381], ["N", 0.7493, 0.7477, 0.7735], ["O", 0.6599, 0.8052, 0.9532], ["O", 0.239, 0.5256, 0.7549], ["Si", 0.3777, 0.7939, 0.794], ["O", 0.7995, 0.0665, 0.6786], ["O", 0.6957, 0.0818, 0.6282], ["O", 0.0348, 0.5608, 0.6245], ["Si", 0.13, 0.3611, 0.7567], ["O", 0.056, 0.9051, 0.8597], ["N", 0.7782, 0.266, 0.8637], ["Si", 0.1488, 0.7836, 0.7534], ["O", 0.9259, 0.7692, 0.8147], ["O", 0.0852, 0.9944, 0.9621], ["O", 0.2872, 0.8507, 0.6733], ["Si", 0.1307, 0.496, 0.9471], ["O", 0.1011, 0.3291, 0.954], ["Nb", 0.6896, 0.8683, 0.7649], ["O", 0.4879, 0.0063, 0.962], ["O", 0.4275, 0.9509, 0.8064], ["Si", 0.5346, 0.3548, 0.645], ["O", 0.1247, 0.8436, 0.6305], ["Si", 0.9184, 0.3469, 0.8421], ["Si", 0.6137, 0.2704, 0.7027], ["Si", 0.8754, 0.5504, 0.7367], ["O", 0.0817, 0.69, 0.8796], ["O", 0.0238, 0.8255, 0.682], ["O", 0.9518, 0.0632, 0.722], ["O", 0.2083, 0.3319, 0.6282], ["Si", 0.6041, 0.7483, 0.6929], ["O", 0.5463, 0.7068, 0.8593], ["Si", 0.1102, 0.893, 0.9411], ["O", 0.5588, 0.1885, 0.9091], ["O", 0.5563, 0.4608, 0.8655], ["O", 0.6645, 0.3536, 0.6279], ["O", 0.5016, 0.5374, 0.966], ["Si", 0.8065, 0.2694, 0.7473], ["O", 0.155, 0.2657, 0.779], ["Si", 0.1342, 0.5775, 0.8824], ["O", 0.1293, 0.7867, 0.9617], ["Si", 0.1687, 0.8863, 0.6626], ["O", 0.3379, 0.2789, 0.8177], ["O", 0.8236, 0.3929, 0.9183], ["O", 0.3885, 0.2388, 0.6303], ["O", 0.4882, 0.6118, 0.7099], ["O", 0.3703, 0.7736, 0.7239], ["O", 0.6764, 0.0413, 0.829], ["Nb", 0.1707, 0.1667, 0.6468], ["O", 0.3127, 0.1496, 0.7693], ["Nb", 0.5061, 0.3183, 0.8372], ["O", 0.8152, 0.6472, 0.6278], ["O", 0.5641, 0.3526, 0.6786], ["Nb", 0.8714, 0.4732, 0.6442], ["N", 0.8731, 0.3169, 0.6537], ["O", 0.694, 0.8707, 0.7175], ["O", 0.9433, 0.2286, 0.8268], ["Si", 0.8229, 0.3679, 0.9513], ["O", 0.5484, 0.5085, 0.635], ["N", 0.6388, 0.3988, 0.8118], ["Si", 0.867, 0.7003, 0.6891], ["O", 0.6645, 0.7823, 0.6258], ["O", 0.673, 0.0103, 0.9137], ["Nb", 0.311, 0.6034, 0.717], ["Si", 0.7427, 0.9243, 0.9257], ["O", 0.8658, 0.5605, 0.6773], ["O", 0.0525, 0.6392, 0.7334], ["Si", 0.8277, 0.0679, 0.8194], ["Si", 0.5208, 0.0158, 0.8346], ["O", 0.1116, 0.0417, 0.8093], ["O", 0.2605, 0.9854, 0.9241], ["N", 0.7256, 0.7147, 0.6759], ["N", 0.8264, 0.2187, 0.9598], ["O", 0.6045, 0.5786, 0.9175], ["Si", 0.8828, 0.7233, 0.7818], ["O", 0.2626, 0.9286, 0.7376], ["O", 0.8163, 0.0354, 0.7859], ["O", 0.3516, 0.6958, 0.8221], ["O", 0.7344, 0.2705, 0.7767], ["O", 0.9882, 0.4917, 0.9628], ["Si", 0.2281, 0.1826, 0.7937], ["Si", 0.6415, 0.6389, 0.9493], ["O", 0.8922, 0.0327, 0.942], ["O", 0.2364, 0.0548, 0.6648], ["O", 0.1211, 0.5238, 0.9149], ["O", 0.2698, 0.6093, 0.6764], ["N", 0.5096, 0.7983, 0.7753], ["Si", 0.3629, 0.7647, 0.6609], ["Si", 0.7435, 0.153, 0.6598], ["O", 0.4627, 0.8984, 0.8594], ["O", 0.7514, 0.8302, 0.9012], ["O", 0.4993, 0.1446, 0.8443], ["N", 0.8451, 0.5538, 0.772]]}, "definitions": "The barrier for holes is the channel's valence edge less the insulator's, and that for electrons is the insulator's conduction edge less the channel's. By our own rule, the glass's valence edge passes over one filled level for every 20 anions, which in oxides usually puts it 0.2 to 0.7 eV under the highest, and with nitrogen can put it further. Its conduction edge passes over up to as many empty levels that are spread over fewer than ten atoms.", "run_times": ["r²SCAN and HSE06 on the channel's crystal (4 atoms): 11 s on 16 vCPUs (Intel Xeon).", "melt, quench and vibrations of the glass with PET-MAD, 6 runs (120 atoms): 1,281 to 1,448 s each on 4 vCPUs (Intel Xeon).", "r²SCAN relaxation of the glass in the DFT code, 6 runs (120 atoms): 197 to 695 s each on 16 vCPUs (AMD EPYC, Intel Xeon).", "levels of the glass in the DFT code, once with HSE06 and twice with dielectric-dependent PBE0, 6 runs (120 atoms): 261 to 996 s each on 16 vCPUs (AMD EPYC, Intel Xeon).", "melt and quench of the insulator on the channel with PET-MAD, 10 runs (296 atoms): 932 to 1,786 s each on 16 vCPUs (AMD EPYC, Intel Xeon).", "r²SCAN relaxation of the stack in the DFT code, 10 runs (386 atoms): 459 to 1,444 s each on 16 vCPUs (AMD EPYC, Intel Xeon)."]}